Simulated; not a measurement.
{"formula": "LiAg2PdBr6", "space_group": "P1", "property": "band gap", "method": {"name": "HSE06, without phonons or spin–orbit coupling", "program": "dft", "known_error": "In our one test on a magnet of a 4d or 5d metal HSE06's gap was about 2 eV wider than the measured one, and in 44 magnetic insulators of 3d metals it missed by 0.7 eV on average."}, "notes": ["Whether the gap is direct is judged in the zone of the magnetic cell, which is twice as large as the crystal's primitive cell and folds its bands.", "The remaining notes are on the crystal's structure and ground state.", "r²SCAN+rVV10 can choose the wrong magnetic order, or give one to a crystal that really has none."], "values": {"band_gap_eV": 1.2, "gap_type": "indirect", "least_direct_gap_eV": 1.3, "sizes_of_the_largest_moments_within_atomic_spheres_μB": {"Pd": 0.52, "Br": 0.14}}, "structure": {"cell": {"a": 6.587, "b": 6.846, "c": 6.961, "alpha": 62.75, "beta": 68.12, "gamma": 76.58}, "sites": [["Li", "1a", 0, 0, 0], ["Ag", "1a", 0.3959, 1.0015, 0.2448], ["Ag", "1a", 0.7116, 0.6709, 0.8035], ["Pd", "1a", 0.6803, 0.3382, 0.4609], ["Br", "1a", 0.422, 0.0248, 0.8456], ["Br", "1a", 0.4302, 0.6246, 0.5799], ["Br", "1a", 0.4462, 0.3728, 0.2372], ["Br", "1a", 0.9136, 0.3323, 0.6761], ["Br", "1a", 0.9217, 0.0211, 0.3804], ["Br", "1a", 0.945, 0.6238, 0.0755]], "relaxed_in": "r²SCAN+rVV10", "starting_structure": "a calculated one from the Alexandria database"}, "ground_state": {"method": "r²SCAN+rVV10", "program": "dft", "energy_above_hull_meV_per_atom": 52, "band_gap_eV": 0.42, "magnetic_order": "antiferromagnetic"}, "run_times": {"this_property": ["HSE06 single point with band energies (20 atoms, 18 k-points, bands at 9 k-points, spin-polarised): 49 s on 32 vCPUs (Intel Xeon)."]}}